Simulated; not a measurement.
{"material": "GaN with La on 8.33% of the cation sites, as a (0001) film at +3% biaxial strain", "series": ["GaN with 4 X on cation sites, in a cell of 48 formula units, as a film at +3% strain: the element X changes", "Wurtzites with 4 La on cation sites, in a cell of 48 formula units, as a film at +3% strain: the host changes", "GaN with 4 La on cation sites, in a cell of 48 formula units, as a film: the strain changes", "GaN with n La on cation sites, in a cell of 48 formula units, as a film at +3% strain: the number n changes"], "method": "Plane-wave PAW DFT in our DFT code, with static nuclei, in a neutral periodic cell of 48 formula units, Ga44La4N48. Structures were searched with the learned potential PET-MAD, which also proposed the steps, and relaxed on r²SCAN+rVV10's forces at the k-point (¼, ¼, ¼). Values in r²SCAN, PBEsol and LDA are each relaxed again in that functional, on its own lattice, and HSE06's are single points on the r²SCAN+rVV10 structures. Energies, gaps and charges are taken on four k-points that include Γ, after a search for lower electronic states, which also tries spin in the main method, and in the others if the gap is narrow. A gap is between the last filled and the first empty level there, a defect's included. The smooth cutoff is centred at 570 eV, or 510 eV in HSE06. The film is a bulk cell with no surfaces, whose plane is held at this strain from the same composition's stress-free wurtzite phase (positive is tensile). Its height is free. The cations are in one fixed quasi-random arrangement. Coordinations are Hoppe's effective ones, with their weighted bond lengths. The layered structure is the wurtzite's own cell, relaxed with each column's mean buckling held at zero, so it needn't be a minimum. Two cells' levels are lined up by the mean electrostatic potential at their N atoms. There is no vibrational, surface or interface energy.", "known_errors": ["The checks against measurements give mean differences, for r²SCAN+rVV10 unless another method is named. Our marks were set beforehand. A value's is in brackets, and changes between compositions or stresses have to be within 50% of their size, with 80% going the right way.", "The lattice constant a, against AlScN and GaScN films: 0.8% off on 13 values (mark 1%); the changes are 31% off; 9 of 9 go the right way. This met our marks.", "The ratio c/a, against AlScN, AlBN, GaScN and ZnMgO films: 0.9% off on 20 values (mark 1.5%); the changes are 33% off; 12 of 12 go the right way. This met our marks.", "The HSE06 gap, against AlScN, AlBN, AlYN and ZnMgO films: 12% off on 13 values (mark 10%); the changes are 39% off; 7 of 8 go the right way. This missed our marks.", "The dopant's share past which rock salt is lower than wurtzite, against where it first appears in films: 33% off on 4 values (mark 25%). This missed our marks. It's 49% against 35 to 40% in AlScN, 37% against 58% in ZnMgO, and 19% against 30% in AlCrN.", "Other dopants weren't checked, nor the effects of vacancies or strain.", "VASP's r²SCAN+rVV10 differs by 1% on 7 energies (of 339 meV per formula unit on average).", "In undoped crystals, on 33 energies (of 350 meV per formula unit on average), the differences from the RPA are 3% for r²SCAN+rVV10, 5% for r²SCAN, 9% for PBEsol, 6% for LDA and 4% for HSE06.", "A doped cell's stress-free phases are searched twice, the second time harder. So a lower form may remain.", "Another quasi-random arrangement of the dopants changed 36 energies between phases by 5% on average, and 27 meV per formula unit at most."], "energy_over_the_wurtzite_phase_meV_per_formula_unit": {"layered hexagonal (held flat)": {"r²SCAN+rVV10": 392.1, "r²SCAN": 392.5, "PBEsol": 367.5, "LDA": 384.9, "HSE06": 398.0, "methods_agree_on_the_sign": "yes"}}, "lowest_of_these": {"r²SCAN+rVV10": "wurtzite", "r²SCAN": "wurtzite", "PBEsol": "wurtzite", "LDA": "wurtzite", "HSE06": "wurtzite"}, "changes": {"from": "GaN with La on 8.33% of the cation sites, as a (0001) film at 0% biaxial strain", "the layered hexagonal (held flat) phase's energy over the wurtzite phase's, in meV per formula unit": {"r²SCAN+rVV10": -115.6, "r²SCAN": -99.9, "PBEsol": -112.5, "LDA": -122.0, "HSE06": -102.3, "methods_agree_on_the_sign": "yes"}, "the wurtzite phase's gap, in eV": {"r²SCAN+rVV10": -0.14, "r²SCAN": -0.14, "PBEsol": -0.12, "LDA": -0.12, "HSE06": -0.17, "methods_agree_on_the_sign": "yes"}, "the wurtzite phase's last filled and first empty levels, in eV": {"HSE06": [-0.07, -0.24]}}, "phases": {"wurtzite": {"search": "PET-MAD relaxed 17 starts, of which 17 kept this phase, and r²SCAN+rVV10 refined 1.", "r²SCAN+rVV10": {"a_A": 3.346, "c_A": 5.155, "c_over_a": 1.541, "mean_u": 0.3868, "least_and_most_buckling_of_a_column_A": [0.38, 0.65], "volume_per_cation_site_A3": 24.99, "by_element": {"Ga": {"coordination": 3.9, "bond_A": 1.983, "bader_charge_e": 1.63}, "La": {"coordination": 4.2, "bond_A": 2.367, "bader_charge_e": 1.88}, "N": {"coordination": 3.8, "bond_A": 1.989, "bader_charge_e": -1.65}}, "mean_stress_in_the_plane_GPa": 10.0}, "r²SCAN": {"a_A": 3.354, "c_A": 5.168}, "PBEsol": {"a_A": 3.35, "c_A": 5.158}, "LDA": {"a_A": 3.319, "c_A": 5.112}, "gap_eV": {"r²SCAN+rVV10": 1.74, "r²SCAN": 1.74, "PBEsol": 1.31, "LDA": 1.49, "HSE06": 2.63}}, "layered hexagonal (held flat)": {"r²SCAN+rVV10": {"a_A": 3.346, "c_A": 4.908, "c_over_a": 1.467, "mean_u": 0.5, "least_and_most_buckling_of_a_column_A": [0.0, 0.0], "volume_per_cation_site_A3": 23.79, "by_element": {"Ga": {"coordination": 3.4, "bond_A": 1.927, "bader_charge_e": 1.67}, "La": {"coordination": 4.2, "bond_A": 2.321, "bader_charge_e": 1.84}, "N": {"coordination": 3.2, "bond_A": 1.928, "bader_charge_e": -1.69}}, "mean_stress_in_the_plane_GPa": -3.0}, "r²SCAN": {"a_A": 3.354, "c_A": 4.957}, "PBEsol": {"a_A": 3.35, "c_A": 4.897}, "LDA": {"a_A": 3.319, "c_A": 4.846}, "gap_eV": {"r²SCAN+rVV10": 1.76, "r²SCAN": 1.74, "PBEsol": 1.33, "LDA": 1.55, "HSE06": 2.55}, "last_filled_and_first_empty_levels'_shifts_from_the_wurtzite_phase_eV": {"HSE06": [0.29, 0.21]}}}, "r²SCAN+rVV10_structure_of_the_wurtzite_phase": {"cell_A": [[10.037, 0.0, 0.0], [0.0, 11.59, 0.0], [0.0, 0.0, 10.31]], "fractional_positions": {"Ga": "0.9987 0.0032 0.0002; 0.1641 0.2510 0.9981; 0.0016 0.1667 0.2513; 0.1522 0.4134 0.2451; 0.9917 0.9993 0.5015; 0.1578 0.2532 0.5010; 0.9995 0.1673 0.7496; 0.1606 0.4207 0.7557; 0.9975 0.5009 0.0006; 0.1633 0.7499 0.0006; 0.0036 0.6685 0.2515; 0.1547 0.9159 0.2452; 0.9908 0.4972 0.5017; 0.1552 0.7562 0.5018; 0.0005 0.6653 0.7501; 0.1610 0.9160 0.7588; 0.3314 0.0009 0.0040; 0.5008 0.2455 0.0071; 0.3282 0.1760 0.2466; 0.5135 0.4018 0.2504; 0.5096 0.2418 0.4941; 0.3302 0.1573 0.7555; 0.3304 0.5024 0.0133; 0.4921 0.7550 0.9925; 0.3258 0.6881 0.2485; 0.5035 0.9220 0.2433; 0.5087 0.7552 0.5093; 0.3237 0.6718 0.7536; 0.5008 0.9170 0.7569; 0.6698 0.0006 0.9992; 0.8347 0.2481 0.0000; 0.6728 0.1614 0.2498; 0.8375 0.4072 0.2518; 0.6778 0.9954 0.4994; 0.8341 0.2476 0.5004; 0.6689 0.1553 0.7484; 0.8412 0.4158 0.7522; 0.6700 0.4918 0.0027; 0.8431 0.7556 0.9969; 0.8417 0.9218 0.2504; 0.6829 0.4987 0.5059; 0.8357 0.7504 0.5075; 0.6748 0.6704 0.7542; 0.8371 0.9174 0.7512", "La": "0.3341 0.9994 0.4873; 0.4994 0.4085 0.7449; 0.3278 0.5052 0.4699; 0.6650 0.6705 0.2399", "N": "0.0001 0.0070 0.1891; 0.1622 0.2516 0.1868; 0.9981 0.1626 0.4432; 0.1311 0.4051 0.4314; 0.0001 0.0022 0.6934; 0.1675 0.2508 0.6944; 0.9998 0.1673 0.9398; 0.1648 0.4178 0.9482; 0.9941 0.5026 0.1899; 0.1606 0.7519 0.1890; 0.9972 0.6619 0.4438; 0.1336 0.9085 0.4318; 0.9997 0.4995 0.6932; 0.1604 0.7548 0.6937; 0.0010 0.6652 0.9398; 0.1632 0.9168 0.9497; 0.3287 0.0053 0.2019; 0.5031 0.2399 0.1948; 0.3302 0.2007 0.4317; 0.5332 0.4038 0.4461; 0.3280 0.9924 0.7161; 0.4990 0.2111 0.6800; 0.3322 0.1680 0.9467; 0.4955 0.4150 0.9709; 0.3317 0.5037 0.2091; 0.4726 0.7693 0.1762; 0.3328 0.7093 0.4368; 0.5345 0.9055 0.4300; 0.3080 0.5139 0.6989; 0.4995 0.7503 0.7013; 0.3289 0.6676 0.9445; 0.5013 0.9215 0.9454; 0.6723 0.9990 0.1884; 0.8374 0.2445 0.1914; 0.6742 0.1588 0.4396; 0.8353 0.4117 0.4421; 0.6708 0.9923 0.6920; 0.8316 0.2486 0.6920; 0.6673 0.1668 0.9408; 0.8355 0.4131 0.9420; 0.6738 0.4725 0.1882; 0.8621 0.7662 0.1836; 0.6698 0.6642 0.4674; 0.8358 0.9132 0.4419; 0.6942 0.5109 0.6946; 0.8391 0.7539 0.6979; 0.6679 0.6671 0.9523; 0.8351 0.9199 0.9404"}}, "run_times": ["one phase's search with PET-MAD, and its r²SCAN+rVV10 relaxations in our DFT code (96 atoms): 190 s on 4 vCPUs (AMD EPYC).", "one phase's search with PET-MAD, and its r²SCAN+rVV10 relaxations in our DFT code (96 atoms): 157 s on 8 vCPUs (AMD EPYC).", "one phase's r²SCAN+rVV10 relaxations in our DFT code as a clamped film, with starts and steps from PET-MAD (96 atoms): 200 s on 8 vCPUs (AMD EPYC).", "one route's r²SCAN+rVV10 relaxations and elastic bands in our DFT code, with starts and steps from PET-MAD (96 atoms): 961 s on 8 vCPUs (Intel Xeon).", "r²SCAN+rVV10 single points in our DFT code, with a search for lower electronic states and Bader charges (96 atoms): 512 s on 8 vCPUs (AMD EPYC).", "the phases, bands and saddle relaxed again in r²SCAN, in our DFT code, with steps from PET-MAD (96 atoms): 2,404 s on 8 vCPUs (Intel Xeon).", "r²SCAN single points in our DFT code, with a search for lower electronic states (96 atoms): 72 s on 8 vCPUs (AMD EPYC).", "the phases, bands and saddle relaxed again in PBEsol, in our DFT code, with steps from PET-MAD (96 atoms): 813 s on 8 vCPUs (Intel Xeon).", "PBEsol single points in our DFT code, with a search for lower electronic states (96 atoms): 163 s on 8 vCPUs (Intel Xeon).", "the phases, bands and saddle relaxed again in LDA, in our DFT code, with steps from PET-MAD (96 atoms): 587 s on 8 vCPUs (AMD EPYC).", "LDA single points in our DFT code, with a search for lower electronic states (96 atoms): 94 s on 8 vCPUs (AMD EPYC).", "HSE06 single points in our DFT code, with a search for lower electronic states (96 atoms): 988 s on 16 vCPUs (AMD EPYC)."]}